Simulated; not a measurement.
{"title": "On bare bixbyite Sc₂O₃(111), one Sc atom takes 1 OCH₃", "sort": "removal by an acid", "process": "A model of a step in thermal atomic layer etching. Materials and reagents are varied systematically, so this pair needn't be a known or workable etch.", "surface": "bare bixbyite Sc₂O₃(111). The reacting atom is one of the top Sc atoms, chosen for its low coordination. It starts with 5 O as neighbours.", "notation": "Each energy is that of its equation's right side less the left, so it's negative where energy is released. What isn't in square brackets is a gas.", "series": [{"series": "On oxides, a metal atom takes 1 OCH₃", "what_changes": "the surface", "here": "bare bixbyite Sc₂O₃(111)"}, {"series": "On the (111) face of a bixbyite oxide, a metal atom takes 1 OCH₃", "what_changes": "the compound", "here": "Sc₂O₃"}, {"series": "On bare bixbyite Sc₂O₃(111), one Sc atom takes 1 of an anionic ligand", "what_changes": "the ligand", "here": "OCH₃"}, {"series": "On bare bixbyite Sc₂O₃(111), one Sc atom takes one OCH₃ after another", "what_changes": "their number", "here": 1}], "method": {"slab": "The slab was cut from the crystal, at r²SCAN+rVV10's lattice, as a stoichiometric and nonpolar one whose ending the learned potential PET-MAD chose. Both its sides were relaxed in r²SCAN+rVV10 before its lowest atoms were held. For this record DFT relaxed all but the 34 held atoms of the slab's 120 (Sc₄₈O₇₂), in a periodic cell of 13.88 by 13.88 Å at 60° (1.67 nm²) that is 27.5 Å high.", "dft": "Plane-wave PAW DFT in our DFT code, with a cutoff of 570 eV (around which the plane waves fade out), the Γ point alone, Gaussian smearing of 0.02 eV and a dipole correction. Each gas is one molecule in a box, at the same cutoff. Structures were converged on r²SCAN+rVV10's own forces, to 0.03 eV/Å unless a doubt says otherwise, by our optimiser, in which a learned potential only chooses the next point. Each energy is then a single point with a search for lower electronic states, magnetic ones included. The values in HSE06-D3(BJ), rev-vdW-DF2, RPBE and ωB97M-V are such single points on r²SCAN+rVV10's structures, and not those methods' own minima or saddles. RPBE has no dispersion term, so can put a state that dispersion binds, as it does a large adsorbed molecule, far too high.", "search": "Each changed surface was searched with the potential PET-MAD-S 1.6, learned from r²SCAN without spin, with D3(BJ) added, in 432 relaxations from random starts, short hot dynamics, ligands placed anew, hops of anions and hops of protons. Only forms in which every ligand is whole and bonded to the reacting atom, and no other metal atom has moved by over 1.6 Å, were counted. Those counts include a deeper search, from new starts and with more moves of anions, for the surface with 1 OCH₃ on its Sc atom and 1 H on its O atoms. Molecules' shapes and spins were searched with the learned potential OrbMol-v2. DFT relaxed the lowest one or few of each, and its own lowest is given. A lower form may exist."}, "known_errors": ["This sort missed our check against whether acetylacetone etches oxide powders continuously, a little or not at all, which tests only an order. Over 9 cases, the energy of an atom's whole removal from one flat face in r²SCAN+rVV10 put 7 of 20 like pairs (35%) in the measured order, where the mark was 75% and chance gives 50%. So these energies alone don't tell which oxides an acid etches. No other acid was tested. Split afterwards, 4 of 6 pairs of one valence were right, but only 3 of the other 14. The likely reason is that these energies lack the entropy of the gas that is used up, and so favour a metal that takes more ligands.", "A search with twice the effort and another seed led DFT to a form of one of the changed surfaces over 0.1 eV lower in 11 of 46 repeated cases (by up to 1.33 eV). Those repeats were made without any deeper search. On halides, slabs with 1.5 to 2.1 times the atoms changed 12 cases' energies by 0.076 eV on average (2.1% of their mean size), and by at most 0.22. VASP, on the same structures and where it found the same total moments, changed 26 cases' energies by 0.035 eV on average (1.3% of their mean size), and by at most 0.18. A finer k-mesh changed 24 cases' energies by 0.007 eV on average (0.2% of their mean size), and by at most 0.08.", "With two or more ligands on the atom, one search alone can miss a far lower form. ", "Molecules and crystals passed our check of the changes between like cases, against measured or tabulated enthalpies, which include the vibrations that these energies lack. r²SCAN+rVV10's mean errors, with their shares of the enthalpies' mean size, were 0.17 eV (5%) for 19 sublimations of halides, 0.10 eV (9%) for 13 gaseous dimers and adducts, 0.31 eV (33%) for 9 gas reactions that each exchange two to four F for Cl (half of it from InF₃ alone) and 0.33 eV (35%) for 4 reactions that form gaseous acetylacetonates. In the first two groups its values mostly lie above the enthalpies. On r²SCAN+rVV10's structures the four shares were 4, 8, 50 and 52% in HSE06-D3(BJ); 11, 10, 39 and 46% in rev-vdW-DF2; 43, 42, 41 and 53% in RPBE; 4, 5, 35 and 24% in ωB97M-V.", "Energies are electronic ones, extrapolated to no smearing, with no zero-point, thermal or entropy terms and no spin–orbit coupling. They hold for this slab and coverage, and the slab's size wasn't varied for this case.", "These are differences between minima. No barrier was calculated, nor any decomposition of the ligands, and each gas is the one written molecule, though some would condense or form larger ones."], "values": [{"quantity": "energy to take up the last ligand from its acid", "definition": "[the starting surface] + CH₃OH → [the surface with 1 OCH₃ on its Sc atom and 1 H on its O atoms]", "eV": {"r²SCAN+rVV10": -1.93, "HSE06-D3(BJ)": -1.88, "rev-vdW-DF2": -1.75, "RPBE": -1.15, "ωB97M-V": -2.04}, "agreement": "The 4 methods with dispersion agree on the sign, and span 0.29 eV, or 15% of r²SCAN+rVV10's value. RPBE, without dispersion, has the same sign as r²SCAN+rVV10."}], "notes": ["With 1 OCH₃, 1 of the surface's own O has changed site. That state's energy includes this, on which the methods can differ much."], "states": {"about": "All of these are r²SCAN+rVV10's, unless a key names another method. An atom's number is its place in the cell, and a bonded neighbour is any atom within about 1.3 times the sum of the covalent radii. A slab's gap and edges are those of the whole thin slab at its k-points, surface states and underside included, so they aren't the material's own. The dipole is the whole cell's, and is positive where its positive end is on top. Numbers differ from state to state. Positions are those of the reacting atom, its ligands and their bonded neighbours, or of the atoms around a vacancy, with the vacuum along +z.", "each": [{"state": "the starting surface", "formula": "Sc₄₈O₇₂", "bonded_neighbours_Å": {"Sc23": "O100 2.03, O74 2.04, O104 2.08, O101 2.09, O83 2.23"}, "bonds_that_tie_it_to_the_surface_Å": {"Sc23": [2.03, 2.04, 2.08, 2.09, 2.23]}, "bader_charges_e": {"Sc23": 2.08}, "gap_eV": {"r²SCAN+rVV10": 4.13, "HSE06-D3(BJ)": 5.11}, "band_edges_from_the_vacuum_eV": {"r²SCAN+rVV10": {"highest_filled": -6.4, "lowest_empty": -2.27}, "HSE06-D3(BJ)": {"highest_filled": -7.08, "lowest_empty": -1.97}}, "dipole_e_Å": 0.0, "positions_Å": "Sc23 18.87 11.12 12.78; O74 19.23 11.01 10.78; O83 17.01 12.08 12.01; O100 17.41 9.79 13.26; O101 19.23 13.15 13.15; O104 20.63 10.08 13.15"}, {"state": "the surface with 1 OCH₃ on its Sc atom and 1 H on its O atoms", "formula": "Sc₄₈CH₄O₇₃", "other_starts_relaxed_by_dft_lie_higher_by_eV": [0.22, 0.35, 1.11, 1.11, 1.13, 1.24], "bonded_neighbours_Å": {"Sc23": "O101 2.00, O74 2.01, O104 2.08, O83 2.13, O122 2.21", "H121": "O100 0.96"}, "bonds_that_tie_it_to_the_surface_Å": {"Sc23": [2.0, 2.01, 2.08, 2.13]}, "ligands'_bonds_to_metal_atoms_Å": ["OCH₃: O122–Sc20 2.29, O122–Sc22 2.28, O122–Sc23 2.21"], "rise_from_its_starting_place_Å": -0.06, "bader_charges_e": {"Sc23": 2.07, "O122": -1.29, "sum over the ligands": -0.76}, "gap_eV": {"r²SCAN+rVV10": 4.14, "HSE06-D3(BJ)": 5.11}, "band_edges_from_the_vacuum_eV": {"r²SCAN+rVV10": {"highest_filled": -6.11, "lowest_empty": -1.97}, "HSE06-D3(BJ)": {"highest_filled": -6.79, "lowest_empty": -1.68}}, "dipole_e_Å": 0.28, "positions_Å": "Sc20 17.06 7.80 12.50; Sc22 15.55 10.86 12.87; Sc23 18.93 11.19 12.72; O74 19.30 11.00 10.75; O83 17.09 11.88 11.88; O100 16.05 12.65 14.05; O101 19.21 13.12 13.13; O104 20.62 10.07 13.17; H121 15.80 12.85 14.96; O122 17.44 9.79 13.57; C123 17.67 9.57 14.97; H124 18.56 8.96 15.12; H125 16.81 9.06 15.42; H126 17.80 10.53 15.50"}, {"state": "CH₃OH", "formula": "CH₄O", "bonded_neighbours_Å": {"H1": "O2 0.96"}, "bader_charges_e": {"H1": 0.56, "O2": -1.11}}]}, "run_times": ["r²SCAN+rVV10 relaxation in our DFT code, with the learned potential PET-MAD choosing the steps, 8 runs (120 to 126 atoms): 40 to 291 s each on 16 vCPUs (AMD EPYC, Intel Xeon).", "r²SCAN+rVV10 single point in our DFT code, with a search for lower electronic states, 8 runs (120 to 126 atoms): 96 to 414 s each on 16 vCPUs (AMD EPYC, AMD EPYC 9755, Intel Xeon, Intel Xeon 6975P-C).", "search for low forms with the learned potential PET-MAD and D3(BJ), 4 runs (122 to 126 atoms): 1,808 to 4,020 s each on 16 vCPUs (AMD EPYC).", "search for low forms with the learned potential PET-MAD and D3(BJ) (120 atoms): 2,030 s on 32 vCPUs (Intel Xeon).", "rev-vdW-DF2 single point in our DFT code, with a search for lower electronic states, 2 runs (120 to 126 atoms): 44 to 135 s each on 16 vCPUs (AMD EPYC, AMD EPYC 9755).", "RPBE single point in our DFT code, with a search for lower electronic states, 2 runs (120 to 126 atoms): 34 to 107 s each on 16 vCPUs (AMD EPYC, Intel Xeon).", "HSE06-D3(BJ) single point in our DFT code, with a search for lower electronic states (120 atoms): 22 s on one H200.", "ωB97M-V single point in our DFT code, with a search for lower electronic states (120 atoms): 44 s on one H200.", "HSE06-D3(BJ) single point in our DFT code, with a search for lower electronic states (126 atoms): 25 s on one H100.", "ωB97M-V single point in our DFT code, with a search for lower electronic states (126 atoms): 54 s on one H100.", "search for a molecule's low forms with the learned potential OrbMol-v2 (6 atoms): 9 s on 8 vCPUs (Intel Xeon).", "r²SCAN+rVV10 relaxation of a molecule in our DFT code, with the learned potential OrbMol-v2 choosing the steps (6 atoms): 14 s on 16 vCPUs (AMD EPYC).", "r²SCAN+rVV10 single point of a molecule in our DFT code, with a search for lower electronic states (6 atoms): 38 s on 8 vCPUs (AMD EPYC).", "rev-vdW-DF2 single point of a molecule in our DFT code, with a search for lower electronic states (6 atoms): 20 s on 8 vCPUs (AMD EPYC).", "RPBE single point of a molecule in our DFT code, with a search for lower electronic states (6 atoms): 15 s on 8 vCPUs (AMD EPYC).", "HSE06-D3(BJ) single point of a molecule in our DFT code, with a search for lower electronic states (6 atoms): 24 s on 8 vCPUs (AMD EPYC).", "ωB97M-V single point of a molecule in our DFT code, with a search for lower electronic states (6 atoms): 80 s on 8 vCPUs (AMD EPYC)."]}